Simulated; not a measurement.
{"step": "cyclo[CH(SiI3)CHCHCHCH]* → (Cp)* + SiI3*", "abbreviations": {"Cp": "cyclopentadienyl, C5H5"}, "face": "ZrSi₂(021)", "about": "Part of a network of reactions for the thermal atomic layer deposition of ZrSi2 on itself. The slab was cut from the crystal at rev-vdW-DF2's lattice (a = 3.698, b = 14.789, c = 3.674 Å), and is 8.9 Å thick, with its lowest 56% of atoms held and Si outermost. In rev-vdW-DF2 it had the lowest surface energy, by only 2.8%, of 36 endings of 9 low-index faces that aren't polar, each in its smallest cell, at chemical potentials midway between those of the film's equilibria with its two neighbouring solids. In rev-vdW-DF2's tests of this slab with Cl, CO and an adatom, a finer k-mesh than the energies' moved an energy of adsorption by up to 0.02 eV (1.3%), a wider cell (where the site was the same) by 0.03 eV (2.3%), and more held layers by 0.10 eV (7.1%), where the percentages are of those energies' mean size. By rev-vdW-DF2's static energies this ending would take up more Si even at the film's Si-poor limit, so a lone fragment here binds to a face that would probably be partly covered.", "method": "Plane-wave PAW DFT in our DFT code. rev-vdW-DF2 made the structures and vibrations, from starts that learned potentials proposed, and r²SCAN+rVV10, optB88-vdW and RPBE are single points on those structures. optB88-vdW is close kin to rev-vdW-DF2, so their agreement shows little, and RPBE has no dispersion, so it binds large fragments too weakly. A star marks what is adsorbed. Each fragment is alone in its cell on a clean face, where a film that grows is crowded and rough. Energies are electronic, with no zero-point energy unless they say so. The slab is Zr18Si36, with its lowest 30 atoms held, in a cell of 0.92 nm² by 27.5 Å, with a dipole correction. Its k-mesh is 2×2 shifted for structures and 3×3 for energies, which are extrapolated from a Gaussian smearing of 0.2 eV. Each energy had a search for lower electronic states. rev-vdW-DF2's also tested for a magnet, and the other methods have spin only where it found one. Wavenumbers are with the slab held still, so by the reduced mass the stretch of a bond to one of its atoms is too low, by up to about half where that atom is much the lighter. Reactants and products are each at their lowest found, and apart, from runs that aren't among those timed here. For a metal complex that any cycle doses, a whole silane, H2, O2, O3 and N2O, that is only among the forms in which it lands from the gas. Free molecules and solids were relaxed in rev-vdW-DF2 too, in cells and meshes of their own, and each method has one cutoff for them and the slab. Atoms count as bonded within 1.22 times the sum of their covalent radii plus 0.1 Å, and hollows of different stacking aren't told apart.", "search": "The learned potential PET-MAD began 18 scans and 40 guesses with the bonds half made, and refined the lowest, which it also tried at 24 other places. Another learned potential climbed from 32 copies of the lowest tops. DFT tried 3 of the lowest paths, and a lower one may exist. Moves between sites and conformers are taken to be faster than the step. One calculator jumped between all these structures, which is the likely cause of any warning on its trajectory's energy.", "known_errors": ["Against 15 barriers of small molecules on Ru, Rh, Ir and NiAl, derived from measurements (three are those of functionals that match molecular beams, one of them RPBE), the mean absolute error was 0.41 eV (46% of the mean size) in rev-vdW-DF2, 0.50 (55%) in r²SCAN+rVV10, 0.35 (39%) in optB88-vdW and 0.16 (18%) in RPBE. On average rev-vdW-DF2 put the 7 from the gas 0.56 eV (77%) too low, the 5 splittings on the surface 0.29 eV (31%) too low and the 3 recombinations 0.28 eV (22%) too high. In rev-vdW-DF2, 29 differences between them of over 0.2 eV (0.87 on average) were 58% off, and 86% had the right sign. So rev-vdW-DF2 missed our pass mark (0.2 eV and 25%, with differences under 50% off and 85% right in sign). RPBE met it. Trends between faces are barely tested. No measured case had a halogen, a precursor or a large ligand, or was on Mo or a silicide.", "A random 162 steps were searched again on PET-MAD alone, about three times as hard and from another seed. In rev-vdW-DF2 its top was over 0.1 eV lower (about 14% of a typical barrier) in 24, and that much higher in 11. Only 10 of the lower ones were converged saddles that lead to the products, and those were at most 0.5 eV lower.", "As a test of the program alone, VASP made r²SCAN+rVV10 single points on the same structures for 1099 steps of smaller fragments without spin. Its barriers differed from our DFT code's by a mean 0.004 eV (0.6% of their mean size), and by at most 0.03."], "outcome": "The top is a saddle that was converged on DFT's forces, with a negative curvature along its mode. DFT relaxations from its two sides gave the structures before and after it. Those could stop at 0.05 eV/Å, so either may be a shelf and no true minimum.", "top_above_the_reactants_eV": {"rev-vdW-DF2": 0.99, "r²SCAN+rVV10": 1.38, "optB88-vdW": 0.96, "RPBE": 1.17, "range": "0.42 eV, 37% of their mean size (0.42 eV without RPBE)"}, "top_above_the_free_molecule_eV": {"rev-vdW-DF2": -0.71, "r²SCAN+rVV10": -0.49, "optB88-vdW": -0.79, "RPBE": 1.21, "range": "2.00 eV, 250% of their mean size (0.30 eV without RPBE)", "signs": "differ, but only by RPBE's"}, "reaction_energy_eV": {"rev-vdW-DF2": -0.66, "r²SCAN+rVV10": -0.56, "optB88-vdW": -0.59, "RPBE": -0.38, "range": "0.28 eV, 51% of their mean size (0.10 eV without RPBE)", "signs": "agree"}, "rates": {"about": "By transition-state theory, at kT/h over the highest in free energy of the top and the two sides, with no tunnelling, diffusion or count of equivalent paths. Where two fragments meet, a constant is per site, and is to be multiplied by both coverages. The adsorbate's atoms vibrate harmonically on a rigid slab, with imaginary modes and those under 50 cm⁻¹ raised to that, which understates the entropy of what is loosely bound.", "°C": [200, 300, 400], "forward": {"rev-vdW-DF2_zero_point_change_to_the_top_eV": -0.03, "rev-vdW-DF2_prefactor_over_the_top_at_300_°C_per_s": "8.1e+13", "log10_rate_constant_per_s": {"rev-vdW-DF2": [3.6, 5.5, 6.8], "r²SCAN+rVV10": [-0.6, 2.0, 3.9], "optB88-vdW": [3.9, 5.7, 7.0], "RPBE": [1.7, 3.9, 5.5], "range": [4.5, 3.7, 3.1], "range_without_RPBE": [4.5, 3.7, 3.1]}}, "backward": {"rev-vdW-DF2_zero_point_change_to_the_top_eV": -0.03, "rev-vdW-DF2_prefactor_over_the_top_at_300_°C_per_s": "3.4e+12", "log10_rate_constant_per_s": {"rev-vdW-DF2": [-4.7, -1.7, 0.5], "r²SCAN+rVV10": [-7.8, -4.2, -1.7], "optB88-vdW": [-3.7, -0.9, 1.2], "RPBE": [-3.7, -0.8, 1.2], "range": [4.1, 3.4, 2.9], "range_without_RPBE": [4.1, 3.3, 2.9]}}, "from_the_gas": {"about": "Of an ideal gas that is trapped at every collision, and then either leaves or takes this step, on 15 sites a nm².", "collisions_per_site_and_s_at_10_Pa": [3700.0, 3400.0, 3100.0], "log10_chance_per_collision": {"rev-vdW-DF2": [0.0, -0.2, -0.6], "r²SCAN+rVV10": [-0.9, -1.6, -2.1], "optB88-vdW": [0.0, 0.0, -0.3], "RPBE": [-19.0, -16.6, -14.9], "range": [19.0, 16.6, 14.6], "range_without_RPBE": [0.9, 1.6, 1.8]}}}, "in_rev-vdW-DF2": {"apart": {"cyclo[CH(SiI3)CHCHCHCH]*": "C to 1 Si (×2)", "(Cp)*": "C to 1 Si; C to 1 Zr", "SiI3*": "Si to 1 Si; I to 1 Zr (×2)"}, "along_the_path": {"before": {"eV_against_the_top_on_the_structures_mesh": -0.36, "parting_Si2–C5_Å": 1.93, "bonded": "I to 1 Zr; C to 1 Si; C to 1 Zr"}, "top": {"eV_against_the_top_on_the_structures_mesh": 0.0, "parting_Si2–C5_Å": 2.4, "bonded": "I to 1 Zr; C to 1 Si; C to 1 Zr"}, "after": {"eV_against_the_top_on_the_structures_mesh": -0.68, "parting_Si2–C5_Å": 5.3, "bonded": "I to 1 Si and 1 Zr; C to 1 Zr; C to 1 Si"}}, "at_the_top": {"bonds_to_the_slab_Å": {"I4–Zr(s)": [3.14], "C7–Si(s)": [1.98], "C13–Zr(s)": [2.84]}, "own_bonds_Å": {"I1–Si2": 2.62, "Si2–I3": 2.52, "Si2–I4": 2.7, "Si2–C5": 2.4, "C5–C7": 1.5, "C7–C9": 1.47, "C9–C11": 1.37, "C5–C13": 1.42, "C11–C13": 1.44}, "bader_charge_e": -1.03, "bader_charges_e": {"I1": -0.39, "Si2": 0.9, "I3": -0.39, "I4": -0.4, "C5": -0.2, "C7": -0.54, "C9": -0.06, "C11": -0.03, "C13": -0.16}, "work_function_eV": {"clean": 4.95, "with_it": 5.16}, "d_band_centre_of_the_bonded_atoms_when_clean_eV": 1.31, "largest_move_of_a_slab_atom_Å": 0.22, "wavenumbers_cm-1": "120i 15 23 27 32 38 49 67 70 89 96 123 149 181 227 248 304 318 515 615 731 736 792 812 897 903 919 982 993 1031 1037 1084 1212 1249 1322 1361 1472 2971 2989 3107 3118 3131", "structure_Å": "I1 0.00 0.00 2.74; Si2 -2.46 0.73 3.30; I3 -2.56 1.37 5.73; I4 -2.56 3.15 2.10; C5 -3.71 -0.32 1.53; H6 -3.32 0.54 0.97; C7 -3.07 -1.68 1.43; H8 -2.03 -1.79 1.76; C9 -4.07 -2.59 2.02; H10 -3.88 -3.64 2.23; C11 -5.24 -1.91 2.21; H12 -6.17 -2.34 2.58; C13 -5.08 -0.53 1.82; H14 -5.79 0.26 2.04; Zr(s) -3.20 2.84 -0.96; Si(s) -2.97 -1.85 -0.54; Zr(s) -5.31 -0.23 -0.99"}}, "notes": ["cyclo[CH(SiI3)CHCHCHCH]* is taken as it lands from the gas, with no full bond from its Si to the slab. A form with one may be much lower, and may be the one in which it lands on another face."], "run_times": ["a search for a fragment's poses with the learned potential PET-MAD (68 atoms): 666 s on 16 vCPUs (AMD EPYC).", "a search for a step's saddles with the learned potential PET-MAD (68 atoms): 1,316 s on 16 vCPUs (AMD EPYC).", "rev-vdW-DF2 search for a saddle and its ends in our DFT code, with the learned potential PET-MAD choosing the steps, 2 runs (68 atoms): 342 to 436 s each on 16 vCPUs (AMD EPYC).", "rev-vdW-DF2 relaxation of a slab in our DFT code (54 atoms): 18 s on 16 vCPUs (AMD EPYC).", "rev-vdW-DF2 single point on a slab in our DFT code, with a search for lower electronic states, 3 runs (54 to 68 atoms): 10 to 330 s each on 16 vCPUs (AMD EPYC, Intel Xeon).", "r²SCAN+rVV10 single point on a slab in our DFT code, with a search for lower electronic states, 2 runs (54 to 68 atoms): 69 to 227 s each on 16 vCPUs (AMD EPYC, Intel Xeon).", "optB88-vdW single point on a slab in our DFT code, with a search for lower electronic states, 2 runs (54 to 68 atoms): 37 to 75 s each on 16 vCPUs (Intel Xeon).", "RPBE single point on a slab in our DFT code, with a search for lower electronic states, 2 runs (54 to 68 atoms): 21 to 42 s each on 16 vCPUs (AMD EPYC, Intel Xeon).", "searches for saddles and their ends with a learned potential, and not DFT (68 atoms): 54 s on one shared H100.", "rev-vdW-DF2 force constants of an adsorbate by finite differences in our DFT code, 3 runs (68 atoms): 299 to 789 s each on 16 vCPUs (AMD EPYC, Intel Xeon)."]}